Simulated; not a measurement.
{"formula": "PbFe12O19", "space_group": "P6_3/mmc", "property": "relaxed structure and ground state", "method": {"name": "PBE+D3", "program": "dft", "in_general": "The crystal is relaxed with density functional theory in a plane-wave PAW code, using PBE+D3, with spin. That is PBE, a GGA functional, with the D3(BJ) correction for dispersion forces. DFT starts from a learned potential's guess (PET-MAD or PET-OMat) where that lies near the starting structure, and from the starting structure too where the guess goes far. A few collinear magnetic orders are tried wherever a moment survives, and the relaxation keeps the starting symmetry unless such an order lowers it. All this is at 0 K, for perfectly ordered crystals, without zero-point energy, spin–orbit coupling or a Hubbard U.", "caveats": ["The ground state's runs didn't search the filling of the open d or f shell, so a state of lower energy, perhaps with a gap, may have been missed."]}, "caution": "Some of these results are doubtful; see the notes after them.", "values": {"volume_Å3_per_atom": 10.52, "density_g_per_cm3": 5.83, "formation_energy_eV_per_atom": -1.283, "band_gap_eV": 0.0, "magnetic_order": "ferrimagnetic", "net_spin_moment_μB_per_formula_unit": 19.87, "largest_atomic_spin_moment_μB": 3.54}, "structure": {"cell": {"a": 5.825, "c": 22.917}, "sites": [["Pb", "2c", "1/3", "2/3", 0.25], ["Fe", "2a", 0, 0, 0], ["Fe", "2b", 0, 0, 0.25], ["Fe", "4f", "1/3", "2/3", 0.5261], ["Fe", "4f", "1/3", "2/3", 0.691], ["Fe", "12k", 0.1689, 0.3378, 0.1094], ["O", "4e", 0, 0, 0.1548], ["O", "4f", "1/3", "2/3", 0.0556], ["O", "6h", 0.8155, 0.631, 0.25], ["O", "12k", 0.1587, 0.3174, 0.5528], ["O", "12k", 0.5008, 1.0016, 0.1525]], "relaxed_in": "PBE+D3", "starting_structure": "a calculated one from the Materials Project", "before_relaxation": {"space_group": "P6_3/mmc", "cell": {"a": 5.966, "c": 23.222}, "sites": [["Pb", "2c", "1/3", "2/3", 0.25], ["Fe", "2a", 0, 0, 0], ["Fe", "2b", 0, 0, 0.25], ["Fe", "4f", "1/3", "2/3", 0.5269], ["Fe", "4f", "1/3", "2/3", 0.6909], ["Fe", "12k", 0.1678, 0.3356, 0.1085], ["O", "4e", 0, 0, 0.1522], ["O", "4f", "1/3", "2/3", 0.0562], ["O", "6h", 0.8174, 0.6348, 0.25], ["O", "12k", 0.1518, 0.3036, 0.5505], ["O", "12k", 0.4976, 0.9952, 0.1498]]}}, "notes_on_the_results": {"notes": ["Relaxed PbFe₁₂O₁₉: space group P6_3/mmc, 64 atoms in the primitive cell, 10.52 Å³ per atom, 5.83 g/cm³", "Neighbours: Pb has 12 O (6 at 2.80 and 6 at 2.92 Å) [PbO₁₂ anticuboctahedron]. Fe1 and Fe5 have 6 O at 1.94 to 2.10 Å [FeO₆ octahedron, angles 83 to 98°]. Fe2 has 5 O (3 at 1.86 and 2 at 2.18 Å) [FeO₅ trigonal bipyramid]. Fe3 has 4 O (3 at 1.86 and 1 at 1.87 Å) [FeO₄ tetrahedron]. Fe4 has 6 O (3 at 1.89 and 3 at 2.02 Å) [FeO₆ octahedron, angles 80 to 100°]. O1 and O4 have 4 Fe at 1.86 to 2.18 Å. O2 has 4 Fe (1 at 1.87 and 3 at 2.07 Å). O3 has 3 Fe (1 at 1.86 and 2 at 2.02 Å) and 2 Pb at 2.92 Å. O5 has 3 Fe (1 at 1.89 and 2 at 1.94 Å) and 1 Pb at 2.80 Å. The shortest Fe–Fe distance is 2.71 Å and Pb–Fe 3.36 Å.", "Formation energy: −1.283 eV per atom, from fcc Pb (space group Fm-3m), ferromagnetic bcc Fe (space group Im-3m) and O₂ molecules.", "D3's coefficients for Fe aren't steady in this crystal. As its lengths go from 85% to 102%, their change moves D3's energy by 32 meV per atom, by the program s-dftd3. In our tests of HSE06+D3, crystals in which it moved by over 8 meV per atom typically came out 2% larger in volume than in r²SCAN+rVV10, and others 3% smaller. So this cell and its energy may be false.", "Magnetism: ferrimagnetic, with a net moment of 19.87 μB per formula unit (μ₀M = 0.688 T). Spins are parallel out to 3.03 Å, and opposed in all of the Fe1–Fe3 pairs at 3.42 Å and in all of the Fe4–Fe5 pairs at 3.46 Å. The moments within atomic spheres, whose radii are about 0.4 of each atom's shortest bond and so grow with it, are Fe1 3.54, Fe2 3.24, Fe3 −3.12, Fe4 −2.80, Fe5 3.44, O1 0.38, O2 0.11, O3 0.09, O4 0.09, O5 0.16 μB.", "This is the lowest state found from 105 collinear starts. On one structure close to the final one, rougher runs with fewer k-points give the states these energies in meV per Fe, by the share of pairs that are opposed: this order (none of Fe4–Fe4 at 2.71 Å, none of Fe5–Fe5 at 2.87 Å, none of Fe1–Fe5 at 3.03 Å, all of Fe1–Fe3 at 3.42 Å, all of Fe4–Fe5 at 3.46 Å and all of Fe2–Fe4 at 3.62 Å), −212; all of Fe4–Fe4 at 2.71 Å, none of Fe5–Fe5 at 2.87 Å, none of Fe1–Fe5 at 3.03 Å, all of Fe1–Fe3 at 3.42 Å, all of Fe4–Fe5 at 3.46 Å and half of Fe2–Fe4 at 3.62 Å, −197; half of Fe4–Fe4 at 2.71 Å, none of Fe5–Fe5 at 2.87 Å, all of Fe1–Fe5 at 3.03 Å, none of Fe1–Fe3 at 3.42 Å, all of Fe4–Fe5 at 3.46 Å and 1/4 of Fe2–Fe4 at 3.62 Å, −120; none of Fe4–Fe4 at 2.71 Å, none of Fe5–Fe5 at 2.87 Å, none of Fe1–Fe5 at 3.03 Å, none of Fe1–Fe3 at 3.42 Å, all of Fe4–Fe5 at 3.46 Å and all of Fe2–Fe4 at 3.62 Å, 0. With each relaxed and with the full k-points, this state lies 61 meV per Fe below parallel spins. The list leaves out further states, from −120 up.", "The Fe ions lie on a symmetry axis with their d level partly filled. Uniform strains that split it led to no clearly lower state, but no run started from a Jahn–Teller distortion that alternates from ion to ion. So PBE+D3 could have missed a gap that needs such a distortion, or an order of the orbitals or charges.", "In the relaxed state with parallel spins, an ion's moment is under half of its size here, so that difference isn't a coupling of the spins, and isn't counted as one.", "Band gap (PBE+D3): none, as the valence and conduction bands overlap, by at least 0.19 eV. The density of states at the Fermi level, averaged over about 0.1 eV, is 0.16 per eV per atom. Its spin polarisation is 5%, in favour of the majority spin. It is on the verge of being a half-metal, and isn't counted as one: the majority spin has a gap of 0.55 eV, with the Fermi level within 0.05 eV of its lower edge."], "on_the_method": {"caveats": ["D3's coefficients for Fe aren't steady in this crystal. As its lengths go from 85% to 102%, their change moves D3's energy by 32 meV per atom, by the program s-dftd3. In our tests of HSE06+D3, crystals in which it moved by over 8 meV per atom typically came out 2% larger in volume than in r²SCAN+rVV10, and others 3% smaller. So this cell and its energy may be false.", "D3's coefficients change steeply with this crystal's size, which may have given it a false cell, energy, modulus or magnetic order."]}}, "run_times": {"this_calculation": ["The learned potential PET-OMat, first guess at the structure, which DFT may not use (64 atoms): 9 s on 4 vCPUs (Intel Xeon).", "PBE+D3 single point, 2 runs (64 atoms): 21 s (50 k-points, light settings) and 51 s (16 k-points, spin-polarised) on 4 vCPUs (AMD EPYC).", "PBE+D3 single point, 100 runs (spin-polarised, light settings): from 17 s to 3.2 min (both of those: 64 atoms, 50 k-points) on 16 vCPUs, summing to 1.8 h.", "PBE+D3 relaxation, 13 runs (64 atoms, spin-polarised): from 60 s (243 k-points, 3 steps) to 4.8 min (98 k-points, 12 steps) on 16 vCPUs, summing to 27 min.", "PBE+D3 single point (64 atoms, 50 k-points, spin-polarised, light settings): 4.4 min on 16 vCPUs (Intel Xeon).", "PBE+D3 single point, 3 runs (64 atoms, 50 k-points, spin-polarised, light settings): 3.6 to 5.7 min each on 32 vCPUs (AMD EPYC), summing to 14 min.", "PBE+D3 single point (64 atoms, 16 k-points, spin-polarised): 2.7 min on 4 vCPUs (AMD EPYC).", "PBE+D3 relaxation, with its SCF unconverged (128 atoms, 49 k-points, spin-polarised, 2 steps): 2.2 h on 16 vCPUs (AMD EPYC).", "PBE+D3 relaxation (128 atoms, 49 k-points, spin-polarised, 15 steps): 18 h on 32 vCPUs (AMD EPYC).", "PBE+D3 single point, with its SCF unconverged, 2 runs (64 atoms, 50 k-points, spin-polarised, light settings): 3.1 to 3.2 min each on 16 vCPUs (AMD EPYC).", "PBE+D3 single point with band energies, 3 runs (64 atoms, 243 k-points, spin-polarised): from 91 s (bands at 18 k-points) to 4.0 min (bands at 3 k-points) on 16 vCPUs, summing to 7.5 min.", "s-dftd3, D3 dispersion energies at several volumes (64 atoms): 1 s on 4 vCPUs (Intel Xeon).", "Together these used 649 vCPU-hours."]}}